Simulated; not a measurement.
{"material": "amorphous C₅₁H₄₉ at 2.168 g/cm³", "family": "covalent amorphous films", "design": {"base": "C", "second": "H", "second_percent": 49, "third": null, "third_percent": 0, "fourth": null, "fourth_percent": 0, "packing": 96}, "nominal_atomic_percent": {"C": 51.0, "H": 49.0}, "method": "One cell of this glass, which learned potentials quenched from the melt and DFT then relaxed. One cell's values scatter about the glass's. Springs hindered gas molecules from forming while it was hot, and where there is Si they also hinder any O from bonding to C or H. The density is an input. So fast a quench leaves far more dangling bonds than a real film has, and the composition may really crystallise or unmix. VASP then calculated the cells in r²SCAN+rVV10 at one k-point, without spin. A cell counts as relaxed if no force is over 0.15 eV/Å. A learned potential proposes how the ions follow a strain or a field, and directions in which it slides are pinned. That can leave one cell's modulus a fifth too high. The moduli are Voigt's averages, an upper bound. Neighbours are counted within 0.4 Å of the sum of their covalent radii but not across four-membered rings, and their means are over the atoms other than hydrogen. The mean bond length averages each kind of bond's median, and leaves out bonds to hydrogen. The formation energy is from the elements' crystals and molecules, whose runs had their own cutoff and k-meshes, with no correction. The electrons' responses are plain r²SCAN's. The spectrum is of independent electrons on a finer mesh, with the empty bands raised by HSE06's shift. The index is at 633 nm, from ε∞ in a finite field, with that spectrum's dispersion. A defect's absorption can pull a cell's index below √ε∞.", "check_against_measurements": {"summary": "Against measurements on deposited films, at their measured densities, this method's mean error, and its root-mean-square error in a change, were: Young's modulus 15% high and 31% (9 cases, and 4 with no value); index 31% high and 76% (10 cases, and 7 with no value); dielectric constant κ 4% low and 23% (13 cases, and 1 with no value). Over amorphous materials of all sorts, they were 1% high and 2% for 50 bond lengths, and 1% high and 13% for 53 coordination numbers. The index did no better than predicting no change. No formation energy or thermal conductivity was compared.", "properties": {"Young's modulus": {"bar": "missed, with an error in a change of 31%, against a bar of 22% and 143% for predicting no change", "least_change_taken_as_resolved": "37%"}, "dielectric constant κ": {"bar": "missed, with an error in a change of 23%, against a bar of 15% and 40% for predicting no change", "least_change_taken_as_resolved": "27%"}, "mean bond length": {"bar": "missed, with an error in a change of 2.7% among films, against a bar of 2% and 22% for predicting no change", "least_change_taken_as_resolved": "4%"}, "mean coordination number": {"bar": "missed, with an error in a change of 13% (15% among films), against a bar of 10% and 69% for predicting no change", "least_change_taken_as_resolved": "17%"}}, "failed": {"refractive index": "an error in a change of 76%, against a bar of 3.5% and 18% for predicting no change"}}, "atoms_in_the_cell": {"C": 77, "H": 74}, "density_g_per_cm3": 2.168, "youngs_modulus_gpa": 239.946, "mean_coordination": 3.714, "mean_bond_length_angstrom": 1.498, "formation_energy_ev_per_atom": 0.156, "pressure_gpa": 23.881, "bulk_modulus_gpa": 202.995, "shear_modulus_gpa": 92.075, "failures": [], "structure_from_the_learned_potential": {"cubic_cell_side_angstrom": 9.148, "positions_angstrom": {"C": [[5.199, 4.103, 3.882], [8.018, 9.119, 5.711], [8.026, 8.515, 3.45], [5.57, 4.866, 1.522], [6.968, 2.447, 4.445], [4.103, 1.272, 8.35], [3.102, 6.014, 5.183], [0.242, 3.329, 0.054], [0.045, 4.695, 8.74], [6.175, 4.077, 6.195], [4.203, 5.307, 5.87], [0.37, 3.983, 6.327], [4.324, 7.954, 0.343], [0.665, 4.985, 7.406], [2.719, 3.215, 1.728], [7.097, 9.047, 4.481], [5.561, 3.473, 1.007], [7.53, 0.743, 6.894], [1.997, 5.069, 4.707], [2.496, 7.224, 2.305], [6.9, 2.99, 5.829], [2.502, 1.211, 3.902], [7.164, 8.729, 1.148], [5.038, 0.973, 5.188], [0.46, 5.353, 2.049], [3.274, 7.747, 8.447], [2.212, 9.06, 4.592], [8.108, 0.308, 8.227], [6.212, 1.123, 4.214], [5.534, 7.112, 0.237], [1.554, 2.665, 2.064], [8.925, 4.078, 2.519], [0.426, 5.737, 0.577], [1.384, 1.569, 3.021], [1.81, 8.164, 8.653], [3.034, 3.754, 0.37], [8.139, 9.137, 2.144], [1.401, 8.263, 3.992], [6.954, 5.257, 1.848], [0.282, 0.946, 8.609], [7.507, 4.396, 2.939], [3.532, 1.045, 0.514], [0.015, 2.619, 6.862], [5.493, 6.477, 3.161], [5.009, 5.72, 0.421], [2.632, 3.118, 6.224], [1.244, 7.312, 3.062], [7.675, 2.263, 6.832], [0.142, 6.577, 2.783], [1.388, 0.242, 7.898], [4.872, 5.145, 2.838], [6.594, 7.529, 1.194], [6.468, 3.398, 3.391], [5.106, 0.208, 2.216], [4.331, 9.093, 1.045], [2.69, 7.119, 6.153], [4.478, 8.71, 5.227], [6.916, 6.187, 7.489], [6.277, 4.768, 7.547], [3.321, 6.671, 7.448], [7.409, 6.566, 6.126], [4.066, 5.553, 7.296], [7.035, 0.573, 0.095], [4.942, 4.902, 8.31], [4.714, 2.507, 8.053], [8.441, 7.679, 6.043], [4.481, 3.58, 9.03], [7.973, 7.043, 3.24], [3.07, 8.563, 5.711], [0.221, 3.016, 1.497], [6.034, 7.289, 7.961], [0.306, 2.37, 8.286], [6.06, 2.556, 2.193], [5.203, 4.597, 5.297], [5.627, 1.283, 2.791], [1.577, 3.814, 5.44], [6.8, 6.65, 2.356]], "H": [[6.452, 3.411, 0.382], [4.444, 0.466, 7.723], [1.508, 5.142, 2.232], [8.027, 2.234, 4.249], [6.052, 0.559, 8.802], [4.54, 2.831, 7.037], [7.664, 4.989, 3.835], [8.749, 2.145, 1.614], [9.007, 7.686, 6.96], [3.759, 1.897, 1.118], [9.023, 8.728, 3.889], [3.97, 5.853, 0.698], [8.129, 4.755, 8.622], [3.375, 1.023, 3.289], [8.934, 0.459, 5.372], [5.36, 1.259, 6.171], [7.551, 5.206, 0.96], [1.078, 0.005, 6.888], [0.461, 1.684, 3.595], [5.636, 6.607, 4.219], [2.314, 4.736, 3.723], [8.118, 1.055, 2.28], [4.803, 7.213, 2.819], [4.422, 3.331, 3.851], [6.412, 8.244, 4.675], [2.394, 3.206, 8.837], [9.121, 8.873, 1.75], [5.248, 8.516, 2.845], [0.519, 1.883, 6.239], [1.612, 7.129, 6.248], [2.779, 3.615, 7.164], [5.792, 2.346, 8.005], [3.552, 3.041, 2.392], [7.18, 1.576, 0.469], [6.475, 0.533, 6.991], [7.761, 6.571, 4.183], [1.425, 6.055, 0.325], [6.587, 8.189, 7.897], [2.745, 2.02, 4.552], [2.948, 0.112, 6.52], [7.755, 6.22, 8.169], [7.044, 2.287, 1.815], [2.508, 6.54, 1.477], [3.492, 6.479, 4.298], [1.19, 0.7, 2.388], [0.381, 5.976, 7.087], [1.248, 3.136, 4.66], [7.317, 2.591, 7.801], [0.283, 3.804, 3.437], [7.839, 5.682, 5.672], [2.212, 0.945, 7.802], [6.926, 4.148, 8.139], [2.454, 0.925, 0.614], [5.116, 8.086, 5.838], [3.602, 8.517, 7.755], [1.194, 7.351, 8.305], [1.735, 5.043, 7.564], [4.496, 8.278, 4.246], [3.309, 7.005, 2.951], [3.575, 3.133, 5.711], [8.95, 6.622, 0.45], [2.688, 8.218, 1.948], [8.294, 8.39, 8.256], [0.445, 0.821, 0.522], [1.098, 5.651, 4.547], [2.721, 4.785, 0.255], [0.028, 7.376, 5.3], [1.555, 8.285, 0.55], [5.219, 7.401, 7.276], [4.302, 1.704, 4.93], [8.702, 4.32, 5.695], [3.803, 5.22, 2.694], [6.521, 6.784, 5.55], [2.386, 2.089, 6.447]]}}, "structure_relaxed_by_dft": {"cubic_cell_side_angstrom": 9.148, "positions_angstrom": {"C": [[5.219, 4.096, 3.886], [8.01, 9.113, 5.708], [8.029, 8.531, 3.442], [5.584, 4.855, 1.516], [6.983, 2.451, 4.442], [4.065, 1.259, 8.308], [3.088, 6.018, 5.178], [0.231, 3.327, 0.048], [0.039, 4.698, 8.738], [6.174, 4.076, 6.193], [4.21, 5.324, 5.864], [0.356, 3.983, 6.319], [4.322, 7.959, 0.341], [0.645, 4.991, 7.397], [2.712, 3.235, 1.74], [7.089, 9.052, 4.481], [5.573, 3.462, 0.994], [7.519, 0.738, 6.89], [1.999, 5.058, 4.696], [2.508, 7.106, 2.319], [6.899, 2.992, 5.827], [2.515, 1.237, 3.904], [7.164, 8.733, 1.139], [5.043, 0.996, 5.203], [0.456, 5.371, 2.048], [3.261, 7.748, 8.456], [2.246, 9.094, 4.61], [8.103, 0.313, 8.225], [6.214, 1.134, 4.222], [5.529, 7.114, 0.235], [1.549, 2.673, 2.071], [8.934, 4.089, 2.517], [0.417, 5.751, 0.567], [1.383, 1.569, 3.02], [1.795, 8.182, 8.668], [3.027, 3.763, 0.371], [8.13, 0.006, 2.135], [1.468, 8.263, 3.993], [6.956, 5.267, 1.856], [0.275, 0.95, 8.607], [7.517, 4.404, 2.949], [3.533, 1.039, 0.517], [0.007, 2.613, 6.852], [5.437, 6.481, 3.136], [5.004, 5.719, 0.425], [2.629, 3.144, 6.224], [1.258, 7.349, 3.053], [7.667, 2.258, 6.828], [0.138, 6.582, 2.807], [1.386, 0.255, 7.901], [4.883, 5.112, 2.83], [6.596, 7.531, 1.186], [6.485, 3.402, 3.393], [5.121, 0.2, 2.219], [4.323, 9.093, 1.059], [2.688, 7.131, 6.147], [4.505, 8.728, 5.257], [6.917, 6.181, 7.491], [6.267, 4.761, 7.549], [3.317, 6.685, 7.445], [7.415, 6.56, 6.129], [4.068, 5.568, 7.29], [7.031, 0.585, 0.086], [4.937, 4.899, 8.315], [4.698, 2.501, 8.023], [8.441, 7.678, 6.039], [4.476, 3.57, 9.021], [7.95, 7.055, 3.237], [3.088, 8.579, 5.721], [0.218, 3.023, 1.499], [6.042, 7.292, 7.964], [0.297, 2.369, 8.281], [6.067, 2.555, 2.197], [5.214, 4.613, 5.292], [5.625, 1.284, 2.808], [1.56, 3.811, 5.44], [6.781, 6.659, 2.361]], "H": [[6.46, 3.392, 0.366], [4.56, 0.45, 7.799], [1.505, 5.153, 2.217], [8.047, 2.244, 4.255], [6.047, 0.563, 8.796], [4.511, 2.848, 7.019], [7.681, 4.998, 3.845], [8.748, 2.153, 1.619], [9.024, 7.689, 6.95], [3.804, 1.879, 1.12], [9.009, 8.732, 3.868], [3.963, 5.843, 0.702], [8.119, 4.75, 8.634], [3.403, 1.088, 3.289], [8.932, 0.457, 5.375], [5.349, 1.318, 6.183], [7.562, 5.233, 0.969], [1.091, 0.015, 6.884], [0.457, 1.666, 3.599], [5.545, 6.624, 4.2], [2.349, 4.682, 3.734], [8.096, 1.072, 2.267], [4.698, 7.163, 2.765], [4.446, 3.312, 3.861], [6.399, 8.248, 4.658], [2.378, 3.226, 8.837], [9.116, 8.895, 1.746], [5.279, 8.497, 2.833], [0.52, 1.876, 6.229], [1.608, 7.153, 6.254], [2.804, 3.688, 7.138], [5.772, 2.331, 8.001], [3.553, 3.007, 2.38], [7.18, 1.587, 0.463], [6.464, 0.519, 6.985], [7.736, 6.606, 4.188], [1.419, 6.053, 0.307], [6.622, 8.178, 7.913], [2.72, 2.062, 4.553], [2.978, 0.111, 6.551], [7.759, 6.205, 8.174], [7.041, 2.262, 1.819], [2.375, 6.823, 1.293], [3.477, 6.502, 4.296], [1.218, 0.689, 2.389], [0.336, 5.975, 7.075], [1.235, 3.124, 4.663], [7.311, 2.586, 7.798], [0.311, 3.82, 3.43], [7.841, 5.676, 5.667], [2.231, 0.947, 7.821], [6.915, 4.136, 8.14], [2.451, 0.967, 0.618], [5.148, 8.125, 5.886], [3.566, 8.546, 7.785], [1.163, 7.368, 8.341], [1.718, 5.062, 7.552], [4.538, 8.286, 4.275], [3.067, 6.322, 2.782], [3.557, 3.141, 5.679], [8.933, 6.631, 0.43], [3.078, 8.02, 2.343], [8.289, 8.391, 8.252], [0.435, 0.829, 0.522], [1.096, 5.631, 4.486], [2.737, 4.804, 0.248], [0.02, 7.39, 5.281], [1.574, 8.328, 0.573], [5.238, 7.435, 7.274], [4.286, 1.701, 4.929], [8.681, 4.313, 5.684], [3.813, 5.094, 2.674], [6.531, 6.781, 5.543], [2.395, 2.12, 6.491]]}}, "run_times": ["melt and quenches on learned NEPs in LAMMPS, and an anneal on PET-MAD-S 1.6, 6 runs (151 atoms): 8,264 to 8,453 s each on 4 vCPUs (AMD EPYC).", "r²SCAN+rVV10 relaxation in VASP, 6 runs (151 atoms): 487 to 1,655 s each on 16 vCPUs (AMD EPYC, Intel Xeon).", "r²SCAN response to a field in VASP, 4 runs (151 atoms): 663 to 1,059 s each on 16 vCPUs (AMD EPYC, Intel Xeon).", "r²SCAN+rVV10 force constants in VASP, 4 runs (151 atoms): 645 to 935 s each on 16 vCPUs (AMD EPYC, Intel Xeon).", "r²SCAN+rVV10 elastic constants in VASP, 6 runs (151 atoms): 894 to 2,228 s each on 16 vCPUs (AMD EPYC, Intel Xeon).", "HSE06 levels in VASP, 4 runs (151 atoms): 72 to 399 s each on 16 vCPUs (AMD EPYC, Intel Xeon).", "r²SCAN optical spectrum in VASP, 4 runs (151 atoms): 222 to 344 s each on 16 vCPUs (AMD EPYC, Intel Xeon)."]}